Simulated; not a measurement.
{"formula": "CsVOCl4", "space_group": "C2", "property": "band gap under pressure", "method": {"name": "r²SCAN+rVV10, from cells of slightly less and more volume with the shape and atoms relaxed, at 0 K", "program": "dft", "known_error": "In our tests of r²SCAN on nine mostly stiff crystals without moments, the gap's dE/d ln V was on average 1.0 eV from the measured one and its dE/dP 7 meV per GPa, though a soft crystal's error per GPa can be many times that."}, "notes": ["The remaining notes are on the crystal's structure and ground state.", "The gap of a halide in r²SCAN+rVV10 is typically 25 to 35% too narrow, by our tests."], "caution": "Some of these results are doubtful; see the notes after them.", "values": {"gap_slope_with_pressure_meV_per_GPa": -5.4, "gap_slope_with_log_volume_eV": 0.07, "least_direct_gap_slope_with_log_volume_eV": 0.05, "hydrostatic_bulk_modulus_GPa": 13.6}, "structure": {"cell": {"a": 10.985, "b": 5.092, "c": 6.947, "beta": 109.75}, "sites": [["Cs", "2a", 0, 0, 0], ["V", "2b", 0, 0.406, 0.5], ["O", "2b", 0, 0.0984, 0.5], ["Cl", "4c", 0.1478, 0.5106, 0.3545], ["Cl", "4c", 0.154, 0.5054, 0.8073]], "relaxed_in": "r²SCAN+rVV10", "starting_structure": "a calculated one from the Alexandria database"}, "ground_state": {"method": "r²SCAN+rVV10", "program": "dft", "energy_above_hull_meV_per_atom": 0, "band_gap_eV": 1.45, "magnetic_order": "none"}, "notes_on_the_results": {"notes": ["With 2% less and more volume (steps of 0.02 in ln V), and the shape and atoms relaxed, the pressure changes by +0.29 and −0.25 GPa, which is a bulk modulus of 13.6 GPa. Each 1% of volume changes a by 0.34%, b by 0.59% and c by 0.13%, and the angles too.", "The r²SCAN+rVV10 gap changes by −1 meV when squeezed and by +2 meV when stretched, so dE/d ln V is 0.07 eV and dE/dP is −5.4 meV per GPa.", "The least direct gap changes by −1 meV when squeezed and by +1 meV when stretched, so its dE/d ln V is 0.05 eV and its dE/dP is −3.9 meV per GPa.", "A slope of under 1 eV in the volume is within the method's error, so even its sign is unsure."]}, "run_times": {"this_property": ["r²SCAN+rVV10 relaxation in a fixed cell, 9 runs (7 atoms, 240 k-points): from 9 s (1 step) to 27 s (4 steps) on 16 vCPUs (Intel Xeon), summing to 2.6 min.", "r²SCAN+rVV10 single point with band energies, 3 runs (7 atoms, 60 k-points, bands at 67 k-points): 15 to 16 s each on 4 vCPUs (Intel Xeon), summing to 47 s.", "Together these used 44 vCPU-minutes."]}}